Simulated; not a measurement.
{"formula": "MgZnNiF6", "space_group": "P-31c", "property": "dielectric response", "method": {"name": "r²SCAN+U (U = 2.4 eV on Ni) finite displacements for the vibrations and the Born charges, by forces and Berry phases, and HSE06 perturbation theory for the electronic permittivity, at 0 K, in its magnetic order", "program": "dft", "known_error": "In our tests of this method on magnetic insulators in which HSE06 gave a value, most of them with a U, the electronic permittivity was typically 5% from the measured one (12 crystals, whose mean errors reached 10%), and the static one typically 7% (15, many measured at room temperature, whose mean errors reached 21%)."}, "notes": ["Perturbation theory here doesn't take r²SCAN with spin, so the electronic permittivity is HSE06's, on the same structure.", "The indices and the reflectance, at normal incidence, hold well below the gap and above the vibrations, and the polarisability is by Clausius and Mossotti's relation. A single permittivity is a mean over directions, and the single index and the reflectance follow from the mean electronic permittivity. The principal indices are listed lowest first, and the birefringence is their spread.", "Tensors have x along a and y in the plane of a and b, and a Born tensor is that of the atom at its site's listed position, with a row for each direction of the field.", "The listed frequencies are harmonic, at Γ and transverse, with each degenerate set given once. Stability away from Γ wasn't calculated.", "The remaining notes are on the crystal's structure and ground state.", "In our tests on five chlorides and bromides, the gap in r²SCAN with a U was up to 1.5 eV too narrow. We have tested no fluoride, whose gap may be several eV too narrow.", "r²SCAN+U can choose the wrong magnetic order, or give one to a crystal that really has none."], "values": {"static_permittivity": 5.83, "electronic_permittivity": 2.25, "ionic_permittivity": 3.59, "refractive_index": 1.5, "principal_refractive_indices": [1.488, 1.505, 1.505], "birefringence": 0.018, "reflectance_below_the_gap": 0.04, "electronic_polarisability_Å3_per_formula_unit": 6.9, "static_permittivity_tensor": [[5.64, 0, 0], [0, 5.64, 0], [0, 0, 6.21]], "electronic_permittivity_tensor": [[2.27, 0, 0], [0, 2.27, 0], [0, 0, 2.21]], "born_charges_e": [{"site": "Mg", "mean": 2.06, "tensor": [[2.14, 0, 0], [0, 2.14, 0], [0, 0, 1.89]]}, {"site": "Zn", "mean": 2.25, "tensor": [[2.31, 0, 0], [0, 2.31, 0], [0, 0, 2.12]]}, {"site": "Ni", "mean": 2.19, "tensor": [[2.17, -0.11, 0], [0.11, 2.17, 0], [0, 0, 2.21]]}, {"site": "F", "mean": -1.08, "tensor": [[-1.12, 0.1, 0.25], [0.09, -1.08, -0.29], [0.27, -0.3, -1.04]]}], "infrared_active_frequencies_cm-1": [135, 143, 183, 195, 224, 249, 294, 300, 326, 356, 363, 403, 418, 473], "permittivity_that_each_adds": [0.24, 0.0, 0.48, 0.16, 0.34, 0.48, 0.0, 0.0, 0.24, 0.26, 0.0, 0.9, 0.36, 0.13], "other_optical_frequencies_cm-1": [99, 121, 173, 195, 209, 241, 274, 293, 302, 304, 312, 331, 355, 385, 389, 408, 456, 493, 497, 544], "highest_polar_longitudinal_frequency_cm-1": 569}, "structure": {"cell": {"a": 5.09, "c": 8.765}, "sites": [["Mg", "2c", "1/3", "2/3", 0.25], ["Zn", "2d", "2/3", "1/3", 0.25], ["Ni", "2b", 0, 0, 0], ["F", "12i", 0.0068, 0.3361, 0.1286]], "relaxed_in": "r²SCAN+U (U = 2.4 eV on Ni)", "starting_structure": "a calculated one from the Alexandria database"}, "ground_state": {"method": "r²SCAN+U", "program": "dft", "energy_above_hull_meV_per_atom": 41, "magnetic_order": "antiferromagnetic"}, "notes_on_the_results": {"notes": ["Of the 3.59 that the ions add to the mean permittivity, 0.90 comes from the vibration at 403 cm⁻¹ (kinetic energy 67% F and 26% Mg), 0.48 from that at 183 cm⁻¹ (59% F and 35% Ni) and 0.48 from that at 249 cm⁻¹ (52% Ni and 44% F). The lowest vibration that adds 0.1 or more is at 135 cm⁻¹ (56% Zn, 25% F and 19% Mg), and adds 0.24. The polar vibrations' mean frequency, weighted by what each adds and taken over inverse squares, is 247 cm⁻¹.", "The lowest optical vibration's kinetic energy is 74% Zn and 16% F, and the highest one's 63% F and 30% Mg.", "The structure's symmetry forbids piezoelectricity.", "For comparison, the crystal was relaxed again and calculated wholly in PBEsol, with a U of 6.2 eV on Ni. Its volume there is 0.7% larger. Its gap on the k-mesh is then 4.81 eV. That gives a mean electronic permittivity of 2.46 and a static one of 6.30, with the lowest vibration at 97 cm⁻¹. That relaxation, and any run in PBEsol with phonons or Berry phases, count in this record's times, but not in its values."]}, "run_times": {"this_property": ["r²SCAN+U finite-difference Γ-point phonons with their ground state (18 atoms, 48 k-points, spin-polarised): 2.1 min on 16 vCPUs (Intel Xeon).", "r²SCAN+U single point with Berry-phase polarisation (18 atoms, 75 k-points, spin-polarised): 17 s on 4 vCPUs (Intel Xeon).", "r²SCAN+U single point with Berry-phase polarisation, 9 runs (18 atoms, 75 k-points, spin-polarised): 11 to 50 s each on 16 vCPUs, summing to 4.0 min.", "HSE06 single point (18 atoms, 18 k-points, spin-polarised): 62 s on 16 vCPUs (Intel Xeon).", "HSE06 DFPT permittivity and Born charges with their ground state (18 atoms, 18 k-points, further k-points of its own for the field's response, spin-polarised): 2.4 min on 16 vCPUs (AMD EPYC).", "PBEsol+U single point (18 atoms, 48 k-points, spin-polarised): 12 s on 4 vCPUs (Intel Xeon).", "PBEsol+U single point (18 atoms, 320 k-points, spin-polarised): 12 s on 16 vCPUs (AMD EPYC).", "PBEsol+U relaxation (18 atoms, 48 k-points, spin-polarised, 5 steps): 9 s on 16 vCPUs (AMD EPYC).", "PBEsol+U single point with band energies, 2 runs (18 atoms, 320 k-points, spin-polarised): 8 s (bands at 4 k-points) and 27 s (bands at 72 k-points) on 16 vCPUs.", "PBEsol+U DFPT Γ-point phonons, permittivity and Born charges with their ground state (18 atoms, 48 k-points, further k-points of its own for the field's response, spin-polarised): 85 s on 16 vCPUs (Intel Xeon).", "Together these used 3.2 vCPU-hours."]}}